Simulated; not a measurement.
{"formula": "K2PbNpS4", "space_group": "P2/m", "property": "altermagnetism and spin splitting", "method": {"name": "r²SCAN+rVV10", "program": "dft", "known_error": "Its classing of a given order agreed with a second analysis for all 137 antiferromagnets in our tests, so it is as sure as the calculated order and structure."}, "notes": ["These values belong to the calculated collinear order, which may well not be the real one, and another order would have others.", "The values leave out spin–orbit coupling.", "The remaining notes are on the crystal's structure and ground state.", "A partly filled 5f shell has several states in r²SCAN, and a calculation can end in one that is up to 0.1 eV per atom above the lowest, with another gap and another ranking of the magnetic orders.", "The moments on neptunium are the spins alone, without the orbital moment, which opposes the spin and is usually as large or larger. The real moments on neptunium, and their order, may be quite different, or they may vanish.", "r²SCAN puts the filled 5f levels of neptunium too high and the empty ones too low, so the real gap may be much wider than r²SCAN's.", "r²SCAN+rVV10 can choose the wrong magnetic order, or give one to a crystal that really has none."], "values": {"is_altermagnet": false, "largest_spin_moment_within_a_sphere_μB": 2.96}, "structure": {"cell": {"a": 7.297, "b": 4.14, "c": 7.56, "beta": 107.89}, "sites": [["K", "1a", 0, 0, 0], ["K", "1e", 0.5, 0.5, 0], ["Pb", "1f", 0, 0.5, 0.5], ["Np", "1g", 0.5, 0, 0.5], ["S", "2m", 0.2656, 0, 0.7098], ["S", "2n", 0.2838, 0.5, 0.2948]], "relaxed_in": "r²SCAN+rVV10", "starting_structure": "a calculated one from the Alexandria database"}, "ground_state": {"method": "r²SCAN+rVV10", "program": "dft", "energy_above_hull_meV_per_atom": 0, "magnetic_order": "antiferromagnetic"}, "notes_on_the_results": {"notes": ["In the calculated order, spins are parallel out to 4.14 Å, and opposed in all of the Np–Np pairs at 7.30 Å and in all at 7.56 Å. The real crystal's pattern can be another.", "It isn't an altermagnet, since a translation takes one spin's atoms to the other's, which makes the two spins' bands the same at every k-point. None of the orders that were searched is one."]}}